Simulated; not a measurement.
{"formula": "Sb2Te3", "space_group": "R-3m", "property": "a dopant's or impurity's charge states, levels and formation energy", "of": {"defect": "Bi on Sb's site"}, "series": ["Guests on Sb's site in Sb2Te3 (R-3m)", "Bi on Sb's site in different crystals"], "results": {"r²SCAN+rVV10": {"method": {"name": "r²SCAN+rVV10 supercell at one k-point, searched from several starting structures in PBEsol, corrected for its size, and set against HSE06's band edges, with the energies of the states that are stable or nearly so from a larger supercell of 95 atoms at four k-points", "program": "VASP 6.6.1 for the supercells and the alignment of the band edges, and our DFT code for the host's permittivities, gap in HSE06 and competing phases, with our own scripts for the search, the relaxations and the size correction", "known_error": "As it's run here, against 16 measured levels of s and p elements on a site (12 in Si or Ge), this method was 0.09 eV off on average, or 7% of the gap (34% at worst), where guessing mid-gap is 31% off. That passed our mark. It gave no value for 2 more. For impurities of all sorts it missed our pass mark in Ge, since it lacked over a fifth of the levels and it often mistook the change from one guest to another: 29 levels were 24% of the gap off on average, and mostly too high. The tests of the method as it's run here weren't blind: the calculation, and our rules for which values count, were refined after results on those cases had been seen, though nothing was fitted to them. Formation energies were checked only for 8 interstitial 3d metals in Si, and were 0.43 eV (16%) from measured ones on average, and mostly too low.", "formation_energies": "They are VASP's, all lowered by 0.01 eV, which is our DFT code's difference from it on single points at a charge of 0, each with its own elements. That is because VASP's PAW files here are lighter."}, "values": {"host_band_gap_in_HSE06_eV": 0.43, "stable_charges": [0], "transition_levels": [], "formation_energy_with_fermi_level_at_valence_band_top_eV": {"0": 0.02}, "formation_energy_with_fermi_level_in_mid_gap_eV": 0.02, "growth_for_these_energies": {"favours_the_defect": "most", "chemical_potentials_from_elements_at_0_K_eV": {"Bi": -0.34, "Sb": 0.0}, "in_equilibrium_with": ["solid Bi₂Te₃ from the Materials Project"]}}, "bader_charges": {"method": "Bader's partition of r²SCAN+rVV10's density in our DFT code, on VASP's structures and spins, in units of e. They are usually much smaller than formal charges.", "by_the_cell's_charge": {"0": {"guest": 0.75, "atom_that_it_replaces": 0.59, "nearest_neighbours": [{"element": "Te", "count": 6, "mean_charge": -0.45, "in_the_perfect_crystal": -0.42}]}}}, "second_code": {"method": "Our DFT code repeated the stable states in r²SCAN+rVV10 as single points on VASP's structures and spins, with its own PAW files and its own energies of the elements. It then searched each for a lower electronic state, with the spin free and the atoms held. The structures, the band edges, any change in a larger supercell and any hydrogen-like estimate are taken from the first calculation, so those aren't checked.", "formation_energy_from_the_elements_in_mid_gap": {"VASP_eV": -0.32, "dft_eV": -0.32, "difference_as_percent": -1.9}, "search_by_charge": {"0": "It found no state more than 0.05 eV lower."}}}, "HSE06": {"method": {"name": "HSE06 supercell at one k-point, with the atoms relaxed from where r²SCAN+rVV10 left them after a search in PBEsol, and corrected for its size, with r²SCAN+rVV10's changes of energy in a larger supercell of 95 atoms at four k-points", "program": "Our DFT code, after the semilocal runs in VASP 6.6.1, with our own scripts for the search, the relaxations and the size correction", "known_error": "As it's run here, against 18 measured levels of s and p elements on a site (13 in Si or Ge), this method was 0.08 eV off on average, or 9% of the gap (36% at worst), and mostly too high, where guessing mid-gap is 32% off. That passed our mark. For impurities of all sorts it missed our pass mark in Ge, since it lacked over a fifth of the levels and it often mistook the change from one guest to another: 30 levels were 24% of the gap off on average, and mostly too high. The tests of the method as it's run here weren't blind: the calculation, and our rules for which values count, were refined after results on those cases had been seen, though nothing was fitted to them."}, "values": {"host_band_gap_eV": 0.47, "stable_charges": [0], "transition_levels": []}}, "DD-RSH-CAM": {"method": {"name": "DD-RSH-CAM supercell at one k-point, with the atoms relaxed from where r²SCAN+rVV10 left them after a search in PBEsol, and corrected for its size, with r²SCAN+rVV10's changes of energy in a larger supercell of 95 atoms at four k-points", "program": "Our DFT code, after the semilocal runs in VASP 6.6.1, with our own scripts for the search, the relaxations and the size correction", "known_error": "As it's run here, against 16 measured levels of s and p elements on a site (13 in Si or Ge), this method was 0.10 eV off on average, or 10% of the gap (42% at worst), and mostly too high, where guessing mid-gap is 31% off. That passed our mark. It gave no value for 2 more. For impurities of all sorts it missed our pass mark in Ge, since it lacked over a fifth of the levels and it often mistook the change from one guest to another: 30 levels were 23% of the gap off on average, and mostly too high. The tests of the method as it's run here weren't blind: the calculation, and our rules for which values count, were refined after results on those cases had been seen, though nothing was fitted to them."}, "values": {"host_band_gap_eV": 0.28, "stable_charges": [0], "transition_levels": []}}}, "agreement": "The functionals r²SCAN+rVV10, HSE06 and DD-RSH-CAM agree that this defect stays neutral, with no donor or acceptor level. These results aren't independent: the hybrids start from r²SCAN+rVV10's structures and spins, or from each other's, and try no other charge, and r²SCAN+rVV10 takes HSE06's band edges.", "formation_energy_from_the_elements_in_mid_gap": {"about": "The guest comes from its element at 0 K, and any atom that it replaces returns to its own, so no compound limits their chemical potentials. The Fermi level is in the middle of HSE06's gap, and each method has its own lowest charge there. The elements have r²SCAN's structures and magnetic orders in each method, but for weak moments and moves worth under 0.05 eV, and any change that r²SCAN found in a larger supercell is added in each. Unless it's noted otherwise, the r²SCAN and rev-vdW-DF2 values are VASP's, shifted by our DFT code's difference from it on single points in r²SCAN. The HSE06 value comes from the same code and supercells as its levels, with no dispersion forces. The rev-vdW-DF2 value comes from single points in VASP on r²SCAN's structures and spins, at each charge within 0.5 eV of the lowest in r²SCAN. HSE06's and rev-vdW-DF2's formation energies haven't been checked against measurements.", "r²SCAN+rVV10": {"program": "VASP, shifted towards our DFT code", "charge": 0, "energy_eV": -0.32}, "HSE06": {"program": "our DFT code", "charge": 0, "energy_eV": -0.31, "by_charge_with_fermi_level_at_valence_band_top_eV": {"0": -0.31}}, "rev-vdW-DF2": {"program": "VASP, shifted towards our DFT code", "charge": 0, "energy_eV": -0.24}, "agreement": {"on_the_sign": "they agree", "spread_eV": 0.08, "spread_as_percent_of_the_mean_size": 28}}, "explaining_quantities": {"about": "These are for the first supercell, and the charges that came out stable, except those whose energy is only an estimate. Each functional relaxes from the last one's structure, and stops once it's predicted to gain under 8 meV more (16 in r²SCAN, after its first step), so distances may be a few hundredths of an Å off its own minimum, or still the last one's. One k-point can split bonds that should be equal, by as much as 6% for a soft centre in a narrow gap, and so a splitting of that size doesn't show a real distortion. A guest's move off its site may be false too. Orbitals are Kohn–Sham ones at the supercell's one k-point, which misses the band edges, and count from that functional's own valence-band top with no correction for the cell's charge, so they aren't transition levels. The nearest atoms needn't all be bonded.", "host_band_edges_on_r²SCAN+rVV10's_structure_with_the_mean_potentials_aligned": {"r²SCAN+rVV10": {"valence_band_top_eV": 0.0, "conduction_band_bottom_eV": 0.26}, "HSE06": {"valence_band_top_eV": -0.16, "conduction_band_bottom_eV": 0.27}}, "host_static_permittivity_in_r²SCAN_principal_values": [32.1, 232.4, 232.4], "r²SCAN+rVV10": {"moments_and_shares": "within VASP's atomic spheres", "nearest_atoms_of_the_replaced_atom_Å": {"Te": [2.98, 3.01, 3.02, 3.16, 3.17, 3.17]}, "by_charge": {"0": {"no_atom_moved_in_this_functional": true, "nearest_atoms_Å": {"Te": [3.05, 3.08, 3.09, 3.2, 3.2, 3.2]}, "guest_off_its_site_Å": 0.03, "largest_move_of_a_host_atom_Å": 0.09, "the_cell's_moment_μB": 0, "highest_filled_orbital": {"eV": -0.29, "percent_on_the_guest": 1}, "lowest_empty_orbital": {"eV": 0.37, "percent_on_the_guest": 4}}}}, "HSE06": {"moments_and_shares": "Hirshfeld's and Voronoi's, in our DFT code", "nearest_atoms_of_the_replaced_atom_Å": {"Te": [2.97, 3.0, 3.0, 3.15, 3.16, 3.16]}, "by_charge": {"0": {"no_atom_moved_in_this_functional": true, "nearest_atoms_Å": {"Te": [3.04, 3.07, 3.08, 3.2, 3.2, 3.2]}, "guest_off_its_site_Å": 0.03, "largest_move_of_a_host_atom_Å": 0.09, "the_cell's_moment_μB": 0, "highest_filled_orbital": {"eV": -0.28, "percent_on_the_guest": 1}, "lowest_empty_orbital": {"eV": 0.63, "percent_on_the_guest": 3}}}}, "DD-RSH-CAM": {"moments_and_shares": "Hirshfeld's and Voronoi's, in our DFT code", "nearest_atoms_of_the_replaced_atom_Å": {"Te": [2.97, 3.0, 3.01, 3.16, 3.17, 3.17]}, "by_charge": {"0": {"nearest_atoms_Å": {"Te": [3.07, 3.09, 3.1, 3.21, 3.21, 3.21]}, "guest_off_its_site_Å": 0.02, "largest_move_of_a_host_atom_Å": 0.11, "the_cell's_moment_μB": 0, "highest_filled_orbital": {"eV": -0.29, "percent_on_the_guest": 1}, "lowest_empty_orbital": {"eV": 0.46, "percent_on_the_guest": 3}}}}}, "structure": {"host": {"relaxed_in": "r²SCAN+rVV10", "relaxed_by": "our DFT code", "cell": {"a": 4.286, "c": 30.922}, "sites": [["Sb", "6c", 0, 0, 0.3973], ["Te", "3a", 0, 0, 0], ["Te", "6c", 0, 0, 0.2145]], "starting_structure": "a measured one from the Crystallography Open Database"}, "defect_in_r²SCAN+rVV10": {"supercell_vectors_Å": [[10.716, -3.712, 0.0], [-4.286, 2.475, -10.307], [0.0, 14.849, 0.0]], "the_16_nearest_atoms_from_the_guest_by_charge_Å": {"0": [["Te", 2.18, -1.26, 1.72], ["Te", -2.23, -1.26, 1.71], ["Te", -0.02, 2.57, 1.72], ["Te", 2.16, 1.25, -2.01], ["Te", -0.01, -2.5, -2.01], ["Te", -2.16, 1.25, -2.01], ["Sb", 2.15, 3.72, -0.02], ["Sb", 4.29, -0.02, -0.01], ["Sb", -2.14, 3.72, -0.02], ["Sb", -4.3, -0.01, -0.02], ["Sb", -2.16, -3.73, -0.01], ["Sb", 2.15, -3.73, -0.02], ["Sb", -2.14, -1.24, -3.96], ["Sb", 2.14, -1.24, -3.97], ["Sb", 0.0, 2.47, -3.97], ["Te", 4.26, 2.49, 1.68]]}}}, "notes": {"on all the methods": ["Charges from +2 to −2 were calculated, in a supercell of 50 atoms whose images lie 11.3 Å apart. There, at one mean-value k-point, away from Γ, VASP relaxed 29 defect structures with PBEsol, and then, with r²SCAN+rVV10, the best at each charge that the defect held. A relaxation stops, often at its first step in the second functional, once it is predicted to gain under 4 meV more in the first or 8 meV in the second (16 after its first step), and that gain is counted. One that runs out of steps may have up to 50 meV left. The size correction (after Kumagai and Oba) uses a static permittivity of 32 to over 200 by axis. Across a direct gap of only 0.29 eV that permittivity may be too large, and so the correction too small. It may also be unconverged. Of the structures in PBEsol, 4 began from random distortions, at a charge of 0. Where PBEsol left other forms near the best there, the lowest few were relaxed in r²SCAN+rVV10 too. That stage found no clearly lower state that is counted.", "Spin–orbit coupling is left out, and could move a level in the 6p shell of Bi by half an eV or more, though hardly one in its 6s shell.", "An electron that might trap itself beside it wasn't sought.", "Only the nearest neighbours are listed, so longer bonds may be left out.", "Every value leaves out spin–orbit coupling, which in r²SCAN+rVV10 narrows the host's gap by 0.16 eV (59%).", "The host was relaxed with its symmetry kept. On a coarser k-mesh that both codes took, VASP's gap with the supercell's PAW files differs from our DFT code's in HSE06 by −0.080 eV (−18.4%), and in DD-RSH-CAM by −0.078 eV (−27.9%). The conduction-band bottom is set by our DFT code's gap, so depths below it from VASP's cells would change by as much against VASP's own.", "DD-RSH-CAM's share of exact exchange comes from the electronic permittivity in r²SCAN, and wasn't made self-consistent. Fitted to the screening in the random-phase approximation on r²SCAN's bands, its inverse range is 1.18 Å⁻¹.", "Spin–orbit coupling closes the host's gap in r²SCAN, or nearly does, and may invert its bands, so that gap's change may understate how far the edges move.", "The search can still miss a lower structure. In 91 settled defects of a random sample, twelve further random starting structures at each charge that they held lowered the least energy at some Fermi level by over 0.1 eV in 11, in r²SCAN's first supercell. The median of those falls was 0.4 eV (17% of the gap), and the largest 1.9 eV. Counting unstable charges too, 27 of 424 states fell by over 0.1 eV. This record's values include no such further random structures.", "To scale any error here, 0.1 eV is 23% of this crystal's gap in HSE06. The tests and other runs of ours that the methods' notes cite mostly used earlier builds of the programs."], "on r²SCAN+rVV10": ["Aligned by the mean electrostatic potential, HSE06's valence-band top lies 0.16 eV below r²SCAN+rVV10's, and its conduction-band bottom 0.02 eV above r²SCAN+rVV10's, whose gap is 0.26 eV with the supercell's settings. Unless it is said below, a deep level stays put while those edges move, so its depth changes by that edge's shift.", "With r²SCAN+rVV10, VASP also relaxed the states that are stable or nearly so in a larger supercell, of 95 atoms whose images lie 14.9 Å apart, and corrected them likewise. That changed their energies by −0.01 eV at 0. In that cell they and the perfect crystal were last relaxed with four k-points in place of one, which by itself changed their energies by up to 0.01 eV. The results include those changes, while the structures are the first cell's. Any other charge takes the change of the nearest one that was repeated. Counting from the valence-band top, the first cell alone gave no level in the gap.", "The defect is neutral at every Fermi level, with no level in the gap.", "At a charge of 0, it has 6 Te at 3.05 to 3.20 Å, where Sb had 6 Te at 3.00 to 3.17 Å.", "The chemical potentials rest on energies at 0 K in r²SCAN+rVV10, by our DFT code, of the elements, the host and any competing phases, each relaxed within its symmetry and searched for lower magnetic states in small cells. Those phases were picked from lists of known and predicted crystals by earlier calculations and learned potentials' estimates, so one may have been missed. Unmeasured cells that seem to be only the host with a little of the guest weren't counted.", "The formation energy depends only on the difference between the two chemical potentials, and other pairs may give the same."], "on HSE06": ["Our DFT code then relaxed the perfect cell and one of the defect's structures in HSE06, on the same lattice but without dispersion forces. The perfect cell's atoms moved by up to 0.03 Å, which gained 0.04 eV, and the defect's structures were given the same moves beforehand. The valence-band top and the gap of 0.47 eV are HSE06's by our DFT code for the crystal's own cell, whose atoms were relaxed likewise, but on a k-mesh and with its symmetry kept. That widened the gap by 0.04 eV.", "At each structure's end our DFT code searched for a lower electronic state, with the net spin free. The atoms were held in that search, so it can miss a state that is lower only once they have moved. For the states that count it found none more than 0.03 eV lower.", "With r²SCAN+rVV10, VASP also relaxed the states that are stable or nearly so in a larger supercell, of 95 atoms whose images lie 14.9 Å apart, and corrected them likewise. That changed their energies by −0.01 eV at 0. In that cell they and the perfect crystal were last relaxed with four k-points in place of one, which by itself changed their energies by up to 0.01 eV. HSE06 wasn't run in that cell, and its energies at those charges are given the same changes. Any other charge takes the change of the nearest one that was repeated.", "The defect is neutral at every Fermi level, with no level found in the gap. No positive state was found to be stable in the gap. No negative state was found to be stable in the gap.", "Counting from the valence-band top, the study from r²SCAN+rVV10's energies, in HSE06's gap of 0.43 eV on r²SCAN's structure, has no level in the gap.", "At a charge of 0, it has 6 Te at 3.04 to 3.20 Å, where Sb had 6 Te at 2.99 to 3.16 Å.", "The defect's own relaxation in HSE06 gained 0.00 eV at 0."], "on DD-RSH-CAM": ["Our DFT code then relaxed the perfect cell and one of the defect's structures in DD-RSH-CAM, on the same lattice but without dispersion forces. The perfect cell's atoms moved by up to 0.01 Å, which gained 0.00 eV, and the defect's structures were given the same moves beforehand. The valence-band top and the gap of 0.28 eV are DD-RSH-CAM's by our DFT code for the crystal's own cell, whose atoms were relaxed likewise, but on a k-mesh and with its symmetry kept. That hardly changed the gap. DD-RSH-CAM's share of exact exchange falls from 100% at short range to 3% at long range, which is the inverse of the crystal's electronic permittivity, and is half way between at 0.4 Å.", "At each structure's end our DFT code searched for a lower electronic state, with the net spin free. The atoms were held in that search, so it can miss a state that is lower only once they have moved. For the states that count it found none more than 0.03 eV lower.", "With r²SCAN+rVV10, VASP also relaxed the states that are stable or nearly so in a larger supercell, of 95 atoms whose images lie 14.9 Å apart, and corrected them likewise. That changed their energies by −0.01 eV at 0. In that cell they and the perfect crystal were last relaxed with four k-points in place of one, which by itself changed their energies by up to 0.01 eV. DD-RSH-CAM wasn't run in that cell, and its energies at those charges are given the same changes. Any other charge takes the change of the nearest one that was repeated.", "The defect is neutral at every Fermi level, with no level found in the gap. No positive state was found to be stable in the gap. No negative state was found to be stable in the gap.", "Counting from the valence-band top, the study from r²SCAN+rVV10's energies, in HSE06's gap of 0.4 eV, has no level in the gap.", "At a charge of 0, it has 6 Te at 3.07 to 3.21 Å, where Sb had 6 Te at 2.99 to 3.17 Å.", "The defect's own relaxation in DD-RSH-CAM gained 0.00 eV at 0."]}, "run_times": ["HSE06 single point, with a search for lower states, in our DFT code (50 atoms): 193 s on 8 vCPUs (AMD EPYC).", "HSE06 relaxation, with a search for lower states, in our DFT code, 2 runs (50 atoms): 161 to 322 s each on 8 vCPUs (AMD EPYC, Intel Xeon).", "HSE06 band edges of the host in our DFT code (5 atoms): 8 s on 16 vCPUs (AMD EPYC).", "HSE06 relaxation of the host's own cell in our DFT code (5 atoms): 22 s on 8 vCPUs (Intel Xeon).", "HSE06 band edges of the host in our DFT code (5 atoms): 18 s on 8 vCPUs (Intel Xeon).", "DD-RSH-CAM single point, with a search for lower states, in our DFT code (50 atoms): 222 s on 8 vCPUs (AMD EPYC).", "DD-RSH-CAM relaxation, with a search for lower states, in our DFT code, 2 runs (50 atoms): 157 to 407 s each on 8 vCPUs (AMD EPYC).", "DD-RSH-CAM band edges of the host in our DFT code (5 atoms): 7 s on 16 vCPUs (AMD EPYC).", "DD-RSH-CAM relaxation of the host's own cell in our DFT code (5 atoms): 43 s on 8 vCPUs (Intel Xeon).", "DD-RSH-CAM band edges of the host in our DFT code (5 atoms): 16 s on 8 vCPUs (AMD EPYC).", "HSE06 single point of a reference in our DFT code, 2 runs (2 atoms): 16 to 18 s each on 8 vCPUs (AMD EPYC).", "r²SCAN+rVV10 single point, with a search for lower states, in our DFT code, 2 runs (50 atoms): 83 to 90 s each on 8 vCPUs (Intel Xeon).", "r²SCAN+rVV10 single point of a reference in our DFT code, 2 runs (2 atoms): 6 s each on 8 vCPUs (Intel Xeon)."]}